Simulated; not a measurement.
{"formula": "Ag4(SO4)Te", "space_group": "P2_13", "property": "vacancy", "of": {"defect": "O vacancy", "site": ["O", "4a", 0.2769, 0.2769, 0.2769], "charge": 0}, "method": {"name": "r²SCAN supercell, relaxed in a fixed cell", "program": "dft", "known_error": "In 25 pure metals the vacancy's energy was 0.3 eV from the measured one on average and up to 1.1 eV off, and O's in twelve oxides 0.8 eV and up to 1.9; no alloy or metallic compound was checked, and of magnetic compounds only two oxides, whose O vacancies were 0.3 and 0.9 eV too high."}, "notes": ["It is in a supercell of 80 atoms that repeats every 12.4 Å.", "In the compound the chemical potential of O is at most its element's, and wherever it is lower, the vacancy costs less by as much.", "Only the neutral defect was calculated, though in a crystal with a gap a charged one may cost less.", "An element's sites are numbered in the order in which the structure lists them.", "The values leave out spin–orbit coupling.", "The remaining notes are on the crystal's structure and ground state.", "r²SCAN puts Cu's and Ag's filled d levels too high, so such a compound's gap is typically 0.8 to 1.5 eV too narrow, and can close."], "caution": "The crystal's structure or ground state is in some doubt; see the notes after the results.", "structure": {"cell": {"a": 8.741}, "sites": [["Ag", "4a", -0.0093, -0.0093, -0.0093], ["Ag", "12b", 0.0256, 0.0976, 0.2919], ["Te", "4a", 0.6791, 0.6791, 0.6791], ["S", "4a", 0.3737, 0.3737, 0.3737], ["O", "4a", 0.2769, 0.2769, 0.2769], ["O", "12b", 0.0395, 0.5127, 0.7799]], "relaxed_in": "r²SCAN", "starting_structure": "a calculated one from the Materials Project"}, "values": {"formation_energy_with_its_atom_put_in_its_element_eV": 2.5, "the_same_with_no_atom_moved_eV": 2.77, "element_as": "O₂ molecules", "change_of_net_moment_muB": 0.0}, "ground_state": {"method": "r²SCAN", "program": "dft", "energy_above_hull_meV_per_atom": 0, "magnetic_order": "none"}, "notes_on_the_results": {"notes": ["Of the sites that DFT relaxed, the cheapest is O1.", "Relaxing moves the nearest atom, S, by 0.16 Å inwards.", "The crystal's gap in r²SCAN is 1.26 eV, and the vacancy leaves no level deep in it, and no free electrons or holes. Its filled levels lie up to about 0.2 eV above the valence band, so any electrons that it frees lie there or lower.", "A learned potential (PET-OMat) gave DFT its first guesses, and found no other low minimum by pushing the atoms around this vacancy. Also relaxed: O2 from its first guess, 0.19 eV higher (its largest move is Ag's 0.63 Å and its shortest new contact is Ag–O at 2.47 Å); O2 from a pushed guess, 0.32 eV higher (its largest move is O's 1.06 Å and its shortest new contact is Ag–O at 2.55 Å).", "The remaining notes are on the crystal's structure and ground state.", "The crystal's relaxation moved far from the starting structure."]}, "run_times": {"this_property": ["The learned potential PET-OMat, relaxations of a supercell with a vacancy (79 atoms, 2 defect positions): 80 s on 16 vCPUs (Intel Xeon).", "r²SCAN relaxation in a fixed cell, 2 runs (79 atoms, 2×2×2 k-mesh): 4 s (5 steps) and 5 s (8 steps) on one H100 GPU.", "r²SCAN relaxation in a fixed cell, 3 runs (2×2×2 k-mesh): from 38 s (80 atoms, 5 steps) to 68 s (79 atoms, 8 steps) on 16 vCPUs, summing to 2.6 min.", "r²SCAN single point, 6 runs: from 22 s (40 atoms, 16 k-points) to 4.2 min (79 atoms, 2×2×2 k-mesh, spin-polarised) on 4 vCPUs, summing to 9.7 min.", "r²SCAN single point, 5 runs (79 atoms, 2×2×2 k-mesh): from 14 s to 2.0 min (spin-polarised) on 16 vCPUs, summing to 4.9 min.", "r²SCAN single point, 2 runs (79 atoms, 2×2×2 k-mesh, spin-polarised): 4 to 5 s each on one H100 GPU.", "Together these used 3.0 vCPU-hours and 18 s of an H100.", "Its runs, timed or not, include those on the perfect crystal, but not any shared ones behind its element's energy."]}}